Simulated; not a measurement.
{"formula": "CeTe", "space_group": "Fm-3m", "property": "optical response and colour of a metal", "method": {"name": "r²SCAN+rVV10", "program": "dft", "known_error": "In our tests on 21 metals, its reflectance near 633 nm missed the measured one by 4 percentage points in the median, but by 19 to 28 in copper, TiN and AuAl₂, and in an earlier test by 38 in VN."}, "notes": ["The spectrum is that of independent particles, without local fields or spin–orbit coupling. The free electrons' damping isn't calculated, but taken as 0.1 eV. The transitions between bands are smeared by 0.1 eV, and their lifetimes, which would smooth peaks and dips, are left out.", "A reflectance is a flat surface's at normal incidence, and the colour is that of its mirror reflection in daylight. They and ε are means over polarisations. The film is free-standing and has that mean ε, and the sunlight is AM1.5G. The sphere is far smaller than the wavelength, and a value for a range is a mean over photon energy. The dip is the lowest clear local minimum from 390 to 750 nm, and its place is only rough.", "These are the figures of the magnetic order that is given, and can change much with that order. The plasma energy and colour can be far off if the moments are false. Correlation, which makes the electrons of a narrow f band heavier, is left out, so the real plasma energies are probably lower. Its magnetic order, with its orbitals, has less symmetry than the structure, and so adds to any difference between polarisations. Domains, or warmth, would average that part out. r²SCAN+rVV10 misplaces the f levels of Ce, so the transitions from or to them are unreliable.", "The lowest plasmon is taken as the first energy at which ε₁ rises through zero with an ε₂ under 2, or under 5 if that zero is sharp. The strongest peak of energy loss can lie far higher. Over 8 eV ε₁ often grazes zero, so the plasmon can be many eV wide, and another zero could have counted. Its energy hasn't been tested against measurement.", "The remaining notes are on the crystal's structure and ground state.", "r²SCAN leaves the 4f electron of trivalent Ce at the Fermi level, which can make an insulator a metal. A partly filled 4f shell has several states in r²SCAN, and a calculation can end in one that is up to 0.1 eV per atom above the lowest.", "r²SCAN+rVV10 can give a metal moments that are too large, or that the real one lacks, and can choose the wrong order."], "caution": "The crystal's structure or ground state is in some doubt; see the notes after the results.", "structure": {"cell": {"a": 6.407}, "sites": [["Ce", "4a", 0, 0, 0], ["Te", "4b", 0.5, 0.5, 0.5]], "relaxed_in": "r²SCAN+rVV10", "starting_structure": "a measured one from the Crystallography Open Database"}, "values": {"unscreened_plasma_energy_of_free_electrons_eV": 4.18, "lowest_plasmon_eV": 10.41, "interband_onset_eV": null, "reflectance_percent": {"450 nm": 13, "550 nm": 20, "633 nm": 45, "650 nm": 49}, "permittivity_at_633_nm": {"ε1": -2.1, "ε2": 3.4}, "dip_in_reflectance": {"wavelength_nm": 500, "reflectance_percent": 9}, "interband_ε2": {"0.5 eV": 16, "0.75 eV": 20, "1 eV": 14, "1.25 eV": 8.3, "1.5 eV": 8.7, "2 eV": 3.1, "3 eV": 1.9, "5 eV": 8.8}, "plasmonic_quality_−ε1/ε2_at_633_nm": 0.61, "colour_CIELAB": {"L*": 56, "a*": 27, "b*": 24, "C*": 36}, "sunlight_absorbed_by_an_opaque_piece_percent": 53, "daylight_through_a_10_nm_film_percent": 77, "width_of_hyperbolic_range_eV": null, "absorption_of_a_small_sphere_in_water_um2_per_um3": {"400 to 700 nm": 24, "700 to 1350 nm": 15}, "mean_interband_ε2_from_800_to_2500_nm": 14}, "ground_state": {"method": "r²SCAN+rVV10", "program": "dft", "energy_above_hull_meV_per_atom": 0, "magnetic_order": "ferromagnetic"}, "notes_on_the_results": {"notes": ["The free electrons' plasma energy is 4.18 eV (4.4 along a, 4.1 along c and 4.1 along b). The mean ε₁ first rises through zero at 2.24 eV, but with an ε₂ of 2.3 that is too damped to count as a plasmon. With such a loss a zero counts only if its width is under a fifth of its energy, and this one's width is 0.57 eV. The lowest zero that is sharp, or has little loss, is the plasmon at 10.41 eV.", "Up to 8 eV, the mean ε₂ of the transitions between bands has local peaks of 20 at 0.8 eV and 9.0 at 4.9 eV. It is already over 1 at 0.3 eV, the lowest energy that is looked at, so no onset is given. A clear window, in which it stays under 1 just above the plasmon, is looked for only where the plasmon lies under 5 eV.", "At 633 nm, by axis, ε is −2.7 + 3.2i along b, −2.7 + 3.2i along c and −0.87 + 4.0i along a. Depending on the polarisation, the reflectance runs from 33 to 50%, a contrast of 17 points.", "Between 0.5 and 5 eV, a small sphere of it in water absorbs with its most prominent peak at 1.96 eV, where its cross-section for each volume is 54 μm² per μm³ and ε is −2.7 + 3.1i for the polarisation that absorbs most. The sphere's plasmon needs ε₁ near −3.5 and a small ε₂.", "From 6.41 eV to 6.47 eV, ε₁ is negative for one polarisation and positive for another. But to count as hyperbolic it has to be larger in size than ε₂ in both, and no such range is 0.05 eV wide. Within that stretch it comes nearest at 6.44 eV, where ε is −0.03 + 7.9i along b and 0.20 + 8.4i along a.", "The order of its spins splits polarisations that the structure makes alike, so its contrast between polarisations and any hyperbolic range may owe something to that order, and aren't given as values.", "The remaining notes are on the crystal's structure and ground state.", "A distortion to a lower symmetry strains the crystal by up to 0.3%, which is averaged out in the structure that is given.", "Spin–orbit coupling takes the ground state's density of states at the Fermi level from 1.01 to 1.99 per eV per atom. So large a change may come from a sharp peak, and is then unreliable."]}, "run_times": {"this_property": ["r²SCAN+rVV10 single point with independent-particle optics (2 atoms, 15×15×15 k-mesh, 31 empty bands, spin-polarised): 14 min on 4 vCPUs (AMD EPYC)."]}}